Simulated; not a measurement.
{"formula": "YWC2", "space_group": "Pnma", "property": "surface energy and work function", "of": {"face": "(0 0 1)", "termination": "C, with W at 1.01 Å beneath it as cut"}, "method": {"name": "r²SCAN on a slab", "program": "dft", "known_error": "In our r²SCAN tests, work functions were 0.2 eV too low on average and up to 0.7 (37 faces of 16 crystals), and five elements' mean surface energies within 21% of measurement; compounds' are untested."}, "notes": ["The surface stress is rough: in our test on one face of a metal, it went from 0.8 to 1.9 N/m with the mesh and the thickness.", "The slab is bare and stoichiometric. A learned potential (PET-OMat) chose its cut and starting positions, from which r²SCAN relaxed it. A reconstruction may have been missed, and no other thickness was tried.", "The values leave out spin–orbit coupling."], "structure": {"cell": {"a": 5.721, "b": 3.379, "c": 10.775}, "sites": [["Y", "4c", 0.0868, 0.25, 0.1372], ["W", "4c", 0.4026, 0.25, 0.8888], ["C", "4c", 0.1587, 0.25, 0.7529], ["C", "4c", 0.2206, 0.25, 0.4824]], "relaxed_in": "r²SCAN", "starting_structure": "a calculated one from the Materials Project", "slab": {"atoms": 16, "thickness_A": 10.8, "surface_cell": {"a": 3.38, "b": 5.72, "gamma": 90.0}}}, "values": {"surface_energy_J_per_m2": 1.84, "work_function_eV": 4.4, "tensile_surface_stress_averaged_over_directions_N_per_m": -2.5, "outer_atoms_move_out_from_slab_middle_A": {"C": -0.24}}, "ground_state": {"method": "r²SCAN", "program": "dft", "energy_above_hull_meV_per_atom": 6, "magnetic_order": "none"}, "notes_on_the_results": {"notes": ["The cut breaks 20.7 Y–C (2.62 Å), 10.3 W–C (2.29 Å), 10.3 W–W (3.14 Å), 10.3 Y–W (3.23 Å) and 10.3 Y–Y (3.55 Å) bonds per nm², for the two new faces together."]}, "run_times": {"this_property": ["The learned potential PET-OMat, first guess at the structure, which DFT may not use (16 atoms): 9 s on 4 vCPUs (Intel Xeon).", "The learned potential PET-OMat, screening and relaxations of candidate slabs, 3 runs (at most 112 atoms): from 38 s (1 face) to 3.3 min (14 faces) on 16 vCPUs, summing to 5.7 min.", "r²SCAN relaxation in a fixed cell (48 atoms, 33 k-points, cell with vacuum, 8 steps): 48 s on 16 vCPUs (AMD EPYC).", "r²SCAN single point, 3 runs: from 37 s (16 atoms, 1,120 k-points) to 2.5 min (48 atoms, 80 k-points, cell with vacuum) on 4 vCPUs, summing to 4.0 min.", "r²SCAN relaxation in a fixed cell, 2 runs (cell with vacuum): 17 s (16 atoms, 77 k-points, 6 steps) and 48 s (32 atoms, 44 k-points, 8 steps) on 16 vCPUs (AMD EPYC).", "r²SCAN single point, 3 runs: from 13 s (16 atoms, 160 k-points, cell with vacuum) to 46 s (32 atoms, 96 k-points, cell with vacuum) on 16 vCPUs (AMD EPYC), summing to 78 s.", "Together these used 2.7 vCPU-hours.", "These runs were for 3 cuts of its faces together."]}}